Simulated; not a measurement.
{"property": "XPS core-level shifts at a defect", "host": "α-quartz SiO₂", "formula": "SiO2", "space_group": "P3_221", "defect": "F on a site of O next to P on a site of Si", "symbol": "F_O–P_Si(0)", "charge": 0, "series": ["Core-level shifts of P in α-quartz SiO₂", "Core-level shifts of F in α-quartz SiO₂", "Core-level shifts of the host's atoms around a guest on a site of O next to P on a site of Si in α-quartz SiO₂"], "method": "Every value is calculated by DFT, and not measured, in the plane-wave PAW program VASP 6.6.1. The cell has 144 sites, on a lattice from r²SCAN in our DFT code, with one mean-value k-point, a cutoff of 410 eV and the PAW files F, O, P_GW and Si_GW. The start is the lowest state of this charge in an earlier search of many sites, shapes and spins, in r²SCAN and HSE06. Its relaxation is in the meta-GGA r²SCAN, as a closed shell. That state's bonds, charges and core levels are used to choose at most three atoms, within 5.5 Å of the defect. On that structure, r²SCAN, the screened hybrid HSE06 and the GGA PBEsol give each one's binding energy as the difference of two total energies (ΔSCF), without and with a whole core hole. Its electron leaves the cell, the valence electrons relax, and the atoms and the other core electrons are held. The hole has no spin, and there is no spin–orbit coupling. Such an energy holds a constant of the PAW file, so only its shift is given, from a reference in the same supercell. Our own code aligns each cell with the perfect one by its far atoms' core levels, and takes out the potential of a charged defect's images, as Kumagai and Oba's point charges (Phys. Rev. B 89, 195205) in the crystal's calculated static permittivity. Bader charges are from critic2, with the smooth valence density summed in the whole density's basins, so they can differ from all-electron ones. The warm-ups start from neutral atoms' density, which in a charged cell draws a harmless warning from VASP's mixer (BRMIX).", "definitions": "A positive shift is to a higher binding energy. It's that between two peaks of one sample, with one Fermi level, in the limit of few defects. A defect that moves the Fermi level also moves all the peaks together, which isn't counted. A charged defect's own potential is counted, with no screening by free carriers or by a nearby defect of the other sign. The initial-state part is from the Kohn–Sham core level in the ground state, and the screening part is the rest, which is negative where the electrons screen the hole better than at the reference. The final state is the one that an SCF with a closed shell reached, and there are no satellites, widths or intensities. Few atoms lie beside a dilute defect, so a shift doesn't show that its peak could be seen. A small v is a vacancy.", "lab_check": "This method missed its lab check, whose mark was a mean miss of 25%. On 36 shifts of a host's atom with one or two known bonds changed, r²SCAN's mean miss was 0.63 eV, or 56% of the measured shifts' mean size (59% in HSE06 and 52% in PBEsol). Of the 34 that were measured at 0.3 eV or more, it gave 33 the right sign and 1 almost no shift, but it gave the smaller shift of Si–H in silicon the wrong sign. All are lines of O, C, Si, Ge or As, so no metal's line was checked, and none was measured at a lone defect in a bulk crystal. They are of the same bond at a surface, at an interface or in a film, where its strain, screening and charge differ. Our shift was too large in 13 of the 14 where our defect was charged (mostly O–H), and too small in 15 of the 22 where it was neutral. On 6 shifts between two forms of a guest, mostly in heavily doped or implanted samples, r²SCAN's mean miss was 2.55 eV (89%), with every sign right. Most of that miss is from two shifts in SiO₂ between forms of opposite charge, which it made about 2.5 times too large.", "known_error": "In our tests in r²SCAN, a cell about twice as large moved 35 shifts at 16 charged defects by a mean 0.02 eV (1.5% of their mean size) and at most 0.08, and 12 shifts at 6 neutral ones by a mean 0.04 eV (6%) and at most 0.15, at a deep defect in silicon. A cutoff of 600 eV with harder PAW files for the light elements moved 20 shifts by a mean 0.01 eV (0.7%). Like atoms' core levels in the perfect cells differ by up to 0.04 eV, and mostly by under 0.01, so a shift of under 0.1 eV means little. Searching 61 defects again, with three times the random moves, found a lower state at 7 of their 183 stable charges (4%).", "notes": ["In our tests on a few gas molecules, the frozen core of this PAW file for P made P 2p shifts about 8% larger than all-electron ΔSCF's in PySCF."], "lines": [{"line": "P 2p", "atom": "P1", "which": "the defect's own P", "neighbours_in_r²SCAN": "3 O at 1.60 to 1.64 Å", "Bader_charge_in_r²SCAN_e": 2.3, "against": "the line of P_Si(+1) in the same crystal", "shift_eV": {"r²SCAN": -4.24, "HSE06": -4.22, "PBEsol": -3.94}, "agreement_between_methods": "The three methods agree on the sign. They span 0.30 eV, or 7% of their mean size.", "parts_in_r²SCAN_eV": {"initial_state": -4.09, "screening": -0.15}, "alignment_and_images_included_in_r²SCAN_eV": -0.75, "reference_sites_in_r²SCAN": [{"neighbours": "4 O at 1.53 Å", "Bader_charge_e": 3.82}]}, {"line": "F 1s", "atom": "F2", "which": "the defect's own F", "neighbours_in_r²SCAN": "1 Si at 1.58 Å", "Bader_charge_in_r²SCAN_e": -0.84, "against": "the line of F_O(+1) in the same crystal", "shift_eV": {"r²SCAN": -4.14, "HSE06": -4.16, "PBEsol": -4.0}, "agreement_between_methods": "The three methods agree on the sign. They span 0.16 eV, or 4% of their mean size.", "parts_in_r²SCAN_eV": {"initial_state": -4.34, "screening": 0.2}, "alignment_and_images_included_in_r²SCAN_eV": -0.75, "reference_sites_in_r²SCAN": [{"neighbours": "2 Si at 1.74 to 1.77 Å", "Bader_charge_e": -0.88}]}, {"line": "O 1s", "atom": "O3", "which": "the O whose bonds the defect changes most, or one of several such, which is on or near a site of its own, 1.5 Å from the nearest part of the defect", "neighbours_in_r²SCAN": "1 P at 1.60 Å and 1 Si at 1.61 Å", "Bader_charge_in_r²SCAN_e": -1.57, "against": "the line of O in the perfect crystal", "shift_eV": {"r²SCAN": -0.11, "HSE06": -0.12, "PBEsol": -0.1}, "agreement_between_methods": "The three methods don't settle the sign, as at least one is within 0.1 eV of zero. They span 0.02 eV, or 18% of their mean size.", "parts_in_r²SCAN_eV": {"initial_state": 0.19, "screening": -0.3}, "alignment_and_images_included_in_r²SCAN_eV": -0.02, "reference_sites_in_r²SCAN": [{"neighbours": "2 Si at 1.61 to 1.62 Å", "Bader_charge_e": -1.62}]}], "structure_in_r²SCAN": {"shape": "One P lies between the sites, with 3 O at 1.60 to 1.64 Å. One F lies 0.34 Å from a 2-fold site of O, with 1 Si at 1.58 Å. A 4-fold site of Si is empty, 1.33 Å from the P and 1.86 Å from the F. Those two atoms are 3.19 Å apart.", "largest_force_eV_per_Å": 0.03, "triplet_above_the_closed_shell_at_this_structure_and_k_point_eV": 4.87, "nearest_and_most_shifted_atoms": {"columns": "atom, x, y and z (Å from the defect's middle), Bader charge (e), and initial-state shift (eV; F 1s, O 1s, P 2p and Si 2p) from its own site in the perfect crystal, or for one of the defect's own atoms from its reference", "rows": ["P1 0.207 -1.347 0.638 +2.30 -4.09", "F2 -0.293 1.511 -0.680 -0.84 -4.34", "O3 -1.091 -0.459 0.920 -1.57 +0.19", "O4 1.379 -0.233 0.900 -1.56 +0.10", "O5 0.190 -1.337 -1.003 -1.56 +0.19", "Si6 -1.351 1.908 -1.786 +3.24 +0.10", "O7 -0.493 2.462 -3.033 -1.61 +0.03", "O8 -2.314 3.020 -1.130 -1.61 +0.06", "O9 -2.227 0.657 -2.284 -1.61 +0.08", "Si10 1.098 -2.433 -1.809 +3.23 +0.03", "Si11 2.573 -0.502 1.982 +3.22 -0.03", "O12 2.114 -3.065 -0.721 -1.62 -0.01", "O13 2.264 -1.894 2.744 -1.62 -0.06", "Si14 -2.437 -0.375 1.804 +3.23 +0.02", "O15 -0.965 -4.242 0.718 -1.62 -0.03", "O16 -0.916 4.348 0.700 -1.62 -0.01", "O17 -0.429 2.459 2.496 -1.61 -0.11", "O18 -3.532 0.174 0.766 -1.61 -0.14", "Si19 -4.929 -0.174 0.059 +3.23 -0.10", "O20 -0.379 -6.085 2.506 -1.61 -0.09"]}, "references": {"F_O(+1)": "One F lies on a 2-fold site of O, with 2 Si at 1.74 to 1.77 Å.", "P_Si(+1)": "One P lies on a 4-fold site of Si, with 4 O at 1.53 Å."}, "primitive_cell_Å": ["4.9192 0.0000 0.0000", "-2.4596 4.2602 0.0000", "0.0000 0.0000 5.4160"], "supercell_matrix": [[-2, 1, 0], [-2, -3, 0], [2, 1, 2]], "nearest_image_Å": 13}, "run_times": ["r²SCAN relaxation in VASP, with core levels and a triplet's single point, 2 runs (144 atoms): 1,055 to 1,418 s each on 16 vCPUs (AMD EPYC, Intel Xeon).", "r²SCAN relaxation of the perfect cell in VASP, with core levels and Bader charges (144 atoms): 271 s on 16 vCPUs (Intel Xeon).", "r²SCAN relaxation in VASP, with core levels, a triplet's single point and Bader charges (144 atoms): 1,030 s on 16 vCPUs (AMD EPYC).", "r²SCAN single point in VASP, and its Bader charges in critic2, 4 runs (144 atoms): 191 to 271 s each on 16 vCPUs (AMD EPYC, Intel Xeon).", "r²SCAN single points without a core hole and with each, in VASP, from a semilocal warm-up, 4 runs (144 atoms): 193 to 867 s each on 16 vCPUs (AMD EPYC).", "HSE06 single point without a core hole, in VASP, from a semilocal warm-up, 4 runs (144 atoms): 470 to 857 s each on 16 vCPUs (AMD EPYC, Intel Xeon).", "HSE06 single point with a core hole, in VASP, from a semilocal warm-up, 6 runs (144 atoms): 605 to 1,226 s each on 16 vCPUs (AMD EPYC).", "PBEsol single points without a core hole and with each, in VASP, from a semilocal warm-up, 4 runs (144 atoms): 118 to 300 s each on 16 vCPUs (AMD EPYC).", "PBEsol single point without a core hole, in VASP, from a semilocal warm-up (144 atoms): 74 s on 16 vCPUs (Intel Xeon)."]}